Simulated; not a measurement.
{"molecule": "(SiH3)2O", "what": "The cross section and rate for the ionisation of disiloxane by electrons, with its polarisability, in the gas", "formula": "H6OSi2", "ligands": {"OSiH3": "siloxo"}, "about": "Each species is calculated as one molecule in vacuum, in its lowest form found. Molecules are chosen to fill series, and some have never been made.", "series": ["The ions of siloxanes, in the gas", "The ions of Si(OSiH3)X3, in the gas", "The ions of SiH3X, in the gas", "The ions of SiHₙ(OSiH3), in the gas"], "method": {"structure": "The lowest form found of the neutral, a singlet, from starts that the learned potential OrbMol-v2 proposed. It was relaxed in ωB97X-D3(BJ), in PySCF.", "cross_section": "The binary-encounter-Bethe (BEB) model of Kim and Rudd (Phys. Rev. A 50, 3954), a formula with no fitted constant, on the binding and kinetic energies of Hartree–Fock orbitals from PySCF 2.15.1. Those are in def2-TZVP. The level with the largest share (95%) of the orbital that ωB97X-D3(BJ)'s ion lacks is moved to ωB97M-V's vertical ionisation energy, as is any that lies above that, and the others keep Hartree–Fock's energies, which are often too deep. The rates depend strongly on those levels, so they're rougher than the peak. It's the total over all the ions that a collision gives, but leaves out excitation followed by autoionisation. Orbitals of like energies are listed together. Atoms beyond Ne have that basis uncontracted, and SBKJC core potentials, after Huo and Kim (Chem. Phys. Lett. 319, 576). Ionisation from those cores is left out.", "on_G₀W₀'s_levels": "The same sum, on ωB97X-D3(BJ)'s orbitals in that basis, with their binding energies from PySCF's G₀W₀ (density-fitted, by analytic continuation), and with no level moved. Each estimates a band of the photoelectron spectrum, without spin–orbit coupling, though beyond about 20 eV a real band often breaks up into satellites. Levels that DFT puts deeper than 40 eV only keep DFT's energies, and are marked so. A level's make-up is Löwdin's, in the free atoms' orbitals.", "dipole_and_polarisability": "ωB97M-V without its VV10 term, in PySCF, with all electrons in x2c-TZVPPall and diffuse functions. The polarisability is the electronic part alone, from the dipole in small static fields."}, "checks_against_measurements": ["On 13 measured peak cross sections of main-group molecules (etchants, CO2 and halides of Si, Ga, Ge and Sn), BEB on Hartree–Fock's levels is off by a mean of 1.54 Å² (20.6%), and it misses the limits that were set beforehand (20% in values, 50% in their differences, and 85% of those with the right sign). Its mean signed error is -9.8%, and its largest is 3.71 Å². Its differences between related molecules are 38% off, and 10 of the 11 that are clearly not zero have the right sign. On those 13, BEB on G₀W₀'s levels is off by 22.7%, and misses the limits too. On 7 more (alcohols, oxides of nitrogen and C2H2), which are too few to judge, the two are off by 12.5% and 20.6%, or 16.1% and 19.5% with a rough value for SiMe4.", "The rates, and the cross sections away from the peak, aren't checked.", "On 240 measured photoelectron bands up to 20 eV, of 50 small closed-shell molecules with no metal (matched in order), G₀W₀ is off by a mean of 0.24 eV (1.6%) and at most 1.0 eV, which passes the limit of 3% that was set beforehand. On 58 measured first bands of closed shells, many with heavy atoms, G₀W₀ is off by a mean of 0.15 eV (1.3%) and at most 0.5 eV, which passes the limit of 3% that was set beforehand. Radicals' aren't checked.", "On 16 measured polarisabilities (of hydrides, halides, three metallocenes and OsO4), ωB97M-V is off by a mean of 0.31 Å³ (3.6%), which passes the limit of 6% that was set beforehand, as do its trends. It had no case like this one, so this counts as unchecked."], "vertical_ionisation_energy_eV": {"ωB97M-V": 11.13, "PBE0-D3(BJ)": 10.77, "r²SCAN-D4": 10.54, "B2GP-PLYP-D3(BJ)": 11.27, "CCSD(T)": 11.4}, "Hartree–Fock_orbitals_[binding_eV,kinetic_eV,electrons]": [[12.3, 29.8, 2, "moved to the ionisation energy"], [12.5, 28.4, 2], [13.2, 15.3, 4], [16.0, 40.6, 4], [16.2, 31.8, 2], [18.7, 15.2, 2], [21.5, 28.9, 2], [36.5, 70.8, 2], [559.4, 794.3, 2]], "BEB_cross_section_Å²": {"12 eV": 0.0924, "15 eV": 0.961, "20 eV": 3.11, "30 eV": 6.38, "50 eV": 8.8, "70 eV": 9.23, "100 eV": 8.88, "200 eV": 6.9, "500 eV": 3.98, "1000 eV": 2.39}, "its_peak": {"eV": 70, "Å²": 9.23}, "BEB_rate_coefficient_for_Maxwellian_electrons_m³_per_s": {"kT = 2 eV": {"value": 1.3e-16, "with_the_methods'_highest_and_lowest_ionisation_energies": [1.2e-16, 1.6e-16]}, "kT = 3 eV": {"value": 1.4e-15, "with_the_methods'_highest_and_lowest_ionisation_energies": [1.3e-15, 1.5e-15]}, "kT = 5 eV": {"value": 1.1e-14, "with_the_methods'_highest_and_lowest_ionisation_energies": [1e-14, 1.1e-14]}, "kT = 10 eV": {"value": 6.1e-14, "with_the_methods'_highest_and_lowest_ionisation_energies": [6e-14, 6.4e-14]}}, "on_G₀W₀'s_levels": {"G₀W₀_levels_[binding_eV,kinetic_eV,electrons,make-up]": [[11.7, 34.7, 4, "48% H 1s, 37% O 2p"], [12.9, 15.4, 4, "60% H 1s, 36% Si 3p"], [14.7, 36.2, 4, "54% O 2p, 26% Si 3p"], [15.2, 34.7, 2, "39% O 2p, 30% H 1s"], [17.6, 15.0, 2, "47% H 1s, 38% Si 3s"], [19.8, 26.3, 2, "43% O 2p, 36% Si 3s"], [31.1, 71.0, 2, "75% O 2s"], [523.1, 793.8, 2, "100% O 1s", "DFT's"]], "BEB_cross_section_Å²": {"12 eV": 0.0472, "15 eV": 1.04, "20 eV": 3.49, "30 eV": 6.95, "50 eV": 9.47, "70 eV": 9.88, "100 eV": 9.47, "200 eV": 7.34, "500 eV": 4.22, "1000 eV": 2.53}, "its_peak": {"eV": 70, "Å²": 9.88}, "BEB_rate_coefficient_for_Maxwellian_electrons_m³_per_s": {"kT = 2 eV": 1.4e-16, "kT = 3 eV": 1.5e-15, "kT = 5 eV": 1.2e-14, "kT = 10 eV": 6.7e-14}, "agreement": "Its first level, at 11.61 eV, is 4% above ωB97M-V's vertical ionisation energy. Its peak is 7% above that on Hartree–Fock's levels, and its rate at kT = 3 eV is 10% above theirs."}, "in_ωB97M-V": {"dipole_moment_D": 0.32, "mean_polarisability_Å³": 8.41}, "atoms_in_ωB97X-D3(BJ)_Å": "Si 0.000 0.000 0.000; H 0.802 -1.029 -0.706; H 0.835 0.620 1.059; H -0.438 1.035 -0.962; Si -1.791 -1.654 1.903; O -1.332 -0.683 0.666; H -1.393 -3.055 1.626; H -3.262 -1.572 2.039; H -1.145 -1.208 3.163", "run_times": ["ωB97X-D3(BJ) relaxations of a neutral species, with its vibrations, and its single points in four functionals and with spin–orbit coupling, and its ions at that structure, its Hartree–Fock orbitals and its dipole in small fields, in PySCF (9 atoms): 223 s on 4 vCPUs (AMD EPYC).", "ωB97X-D3(BJ) single points of a neutral and its cation, with the neutral's Hartree–Fock orbitals and G0W0 levels, in PySCF (9 atoms): 23 s on 4 vCPUs (Intel Xeon)."]}